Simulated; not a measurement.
{"title": "Ga dissolved in Mo₃Al", "series": ["Ga in intermetallic compounds, on a host atom's site", "Guests in Mo₃Al, on the Al site", "Guests in Mo₃Al, on the Mo site"], "method": "Plane-wave PAW DFT in our DFT code, in a neutral periodic cell of the ideal crystal, of fixed size, at 0 K, with no zero-point energy or spin–orbit coupling. The learned potential PET-MAD-S 1.6 proposed starting structures, and gives none of the values. r²SCAN relaxed them with quicker settings: a 2×2×2 k-mesh, a smearing of 0.2 eV, coarser grids, larger cores for a host's late metals, and plane waves that fade out around 390 eV. r²SCAN's energies are single points at those structures, on a 5×5×5 mesh (interpolated from a coarser one) with that cutoff at 450 eV and a search for lower electronic and magnetic states, and are extrapolated from a smearing of 0.1 eV to none. PBEsol, RPBE and optB86b-vdW gave single points on the coarse mesh, with spin only where r²SCAN has moments and with those structures stretched to each one's own lattice, and take r²SCAN's correction for the mesh.", "definitions": "A solution energy is that of putting one guest atom in the crystal, and is positive where that costs energy. The guest comes from orthorhombic (α) Ga. A removed host atom goes to a reservoir at either of two limits. Each is where the host meets that pure element (body-centred cubic Mo; face-centred cubic Al) or, if that comes first, where the other element's vacancies cost nothing. Each method has its own limits, which are named as in r²SCAN. These are outer bounds, which ignore antisites, the host's other compounds and any that the guest would form. A relaxation volume is by how much the defect would swell a free crystal, from the cell's pressure. The strain energy is roughly what that swelling would take off the solution energy, and hasn't been taken off. A route's highest saddle includes the making of any vacancy, and so is its activation energy in equilibrium, along its easiest direction. Routes and sites that aren't listed aren't compared, and may be lower.", "known_errors": "These solution energies haven't been checked against measurements. In compounds, activation energies were on average 51% off the measured ones, and 9 of 10 were too high. That misses our mark for the values. In tests, a final mesh 1.6 times as dense moved 9 solution energies by 0.03 eV on average (0.9% of their size, and 0.06 eV at most). Cells of twice the size moved 15 solution energies by 0.05 eV on average (1.4% of their size, and 0.19 eV at most). VASP in our DFT code's place moved 9 solution energies by 0.01 eV on average (0.3% of their size, and 0.03 eV at most).", "doubts": ["Some of these results are doubtful; see the notes after them."], "host": {"name": "Mo₃Al", "structure": "Cr₃Si type (A15)", "space_group": "Pm-3n (223)", "r²SCAN lattice constants, Å": [4.947, 4.947, 4.947], "r²SCAN bulk modulus, GPa": 235, "supercell": "128 sites, at least 13.99 Å from their images", "formation energy, eV per atom": {"r²SCAN": -0.26, "PBEsol": -0.24, "RPBE": -0.23, "optB86b-vdW": -0.23}, "r²SCAN mean Bader charges, e": {"Mo": -0.39, "Al": 1.18}, "r²SCAN chemical potentials, in eV from the pure elements'": {"Mo-rich": {"Mo": 0.0, "Al": -1.03}, "Al-rich": {"Mo": -0.34, "Al": 0.0}}}, "sites": {"on the Mo site": {"solution energy, eV": {"against pure Mo": {"r²SCAN": 1.31, "PBEsol": 1.28, "RPBE": 1.29, "optB86b-vdW": 1.32}, "Mo-rich": {"r²SCAN": 1.31, "PBEsol": 1.28, "RPBE": 1.29, "optB86b-vdW": 1.32}, "Al-rich": {"r²SCAN": 0.97, "PBEsol": 0.96, "RPBE": 0.98, "optB86b-vdW": 1.02}}, "agreement": "r²SCAN, PBEsol, RPBE and optB86b-vdW put its value against pure Mo from 1.28 to 1.32 eV, a spread of 3% of r²SCAN's value.", "in r²SCAN": {"guest's nearest atoms' distances, Å": {"Mo": [2.53, 2.54, 3.03, 3.03, 3.03, 3.03, 3.04, 3.04, 3.04, 3.04], "Al": [2.75, 2.75, 2.76, 2.76]}, "guest's Bader charge, e": -0.33, "guest's Bader volume, Å³": 15.2, "guest's moment, μB": 0.0, "relaxation volume, Å³": 1.1, "those distances in the perfect crystal, Å": {"Mo": [2.47, 2.47, 3.03, 3.03, 3.03, 3.03, 3.03, 3.03, 3.03, 3.03], "Al": [2.77, 2.77, 2.77, 2.77]}, "guest's distance from the site, Å": 0.01, "largest move of a host atom, Å": 0.06, "strain energy of the fixed cell, eV": 0.0, "atoms around the guest (x y z from it, Å)": "Mo 2.53 -0.01 0.01; Mo -2.54 -0.01 0.01; Al -1.24 -0.01 -2.46; Al 1.24 2.46 0.01; Al 1.23 -2.47 0.00; Al -1.23 0.00 2.47; Mo 1.25 1.24 -2.46; Mo -1.25 2.47 -1.24; Mo 1.25 -1.25 -2.47; Mo -1.25 2.47 1.25; Mo -1.25 -2.47 -1.24; Mo 1.25 1.24 2.48; Mo -1.25 -2.47 1.25; Mo 1.25 -1.25 2.47"}}, "on the Al site": {"solution energy, eV": {"against pure Al": {"r²SCAN": 0.26, "PBEsol": 0.17, "RPBE": 0.32, "optB86b-vdW": 0.25}, "Mo-rich": {"r²SCAN": -0.77, "PBEsol": -0.79, "RPBE": -0.6, "optB86b-vdW": -0.66}, "Al-rich": {"r²SCAN": 0.26, "PBEsol": 0.17, "RPBE": 0.32, "optB86b-vdW": 0.25}}, "agreement": "r²SCAN, PBEsol, RPBE and optB86b-vdW put its value against pure Al from 0.17 to 0.32 eV, a spread of 58% of r²SCAN's value.", "in r²SCAN": {"guest's nearest atoms' distances, Å": {"Mo": [2.77, 2.77, 2.77, 2.77, 2.77, 2.77, 2.77, 2.77, 2.77, 2.77, 2.77, 2.77]}, "guest's Bader charge, e": -0.33, "guest's Bader volume, Å³": 13.8, "guest's moment, μB": 0.0, "relaxation volume, Å³": -0.3, "those distances in the perfect crystal, Å": {"Mo": [2.77, 2.77, 2.77, 2.77, 2.77, 2.77, 2.77, 2.77, 2.77, 2.77, 2.77, 2.77]}, "guest's distance from the site, Å": 0.0, "largest move of a host atom, Å": 0.01, "strain energy of the fixed cell, eV": 0.0, "atoms around the guest (x y z from it, Å)": "Mo 1.24 0.00 -2.47; Mo -1.24 0.00 2.47; Mo 0.00 -2.47 1.24; Mo 2.47 -1.24 0.00; Mo -2.47 1.24 0.00; Mo 0.00 2.47 -1.24; Mo 2.47 1.24 0.00; Mo 0.00 -2.47 -1.24; Mo -2.47 -1.24 0.00; Mo 1.24 0.00 2.47; Mo 0.00 2.47 1.24; Mo -1.24 0.00 -2.47"}}}, "compared": {"Mo-rich": {"lowest of these sites": {"r²SCAN": "Al site", "PBEsol": "Al site", "RPBE": "Al site", "optB86b-vdW": "Al site"}, "each route's highest saddle over the guest on its lowest site, eV": {"by Mo vacancies": {"r²SCAN": 7.64, "PBEsol": 7.66, "RPBE": 7.04, "optB86b-vdW": 7.32}}}, "Al-rich": {"lowest of these sites": {"r²SCAN": "Al site", "PBEsol": "Al site", "RPBE": "Al site", "optB86b-vdW": "Al site"}, "each route's highest saddle over the guest on its lowest site, eV": {"by Mo vacancies": {"r²SCAN": 5.94, "PBEsol": 6.07, "RPBE": 5.5, "optB86b-vdW": 5.8}}}}, "notes_on_the_results": {"doubts": ["The route by Mo vacancies has doubts, which its own record lists."]}, "run_times": ["r²SCAN relaxation of the perfect supercell, in our DFT code (128 atoms): 73 s on 16 vCPUs (AMD EPYC).", "r²SCAN single points at the full cutoff, on the fine mesh with a search for lower electronic states, and on the coarse mesh, in our DFT code, 3 runs (128 atoms): 38 to 47 s each on one H100.", "single points in PBEsol, RPBE, optB86b-vdW, in our DFT code, 3 runs (128 atoms): 12 to 17 s each on one H100.", "relaxations of a reference crystal or molecule in each functional, in our DFT code, 8 runs (1 to 8 atoms): 5 to 183 s each on 8 vCPUs (AMD EPYC).", "a search for single sites' forms with the learned potential PET-MAD-S 1.6, which only proposes structures, 2 runs (128 atoms): 86 to 98 s each on 4 vCPUs (AMD EPYC).", "r²SCAN relaxations of one site, in our DFT code, 2 runs (128 atoms): 147 to 159 s each on 8 vCPUs (AMD EPYC 9755)."]}